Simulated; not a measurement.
{"formula": "InRhO3", "space_group": "Pnma", "property": "electronic permittivity and Born charges", "method": {"name": "HSE06 perturbation theory, with the ions held, on the structure from r²SCAN", "program": "dft", "known_error": "In our tests of HSE06 on 19 crystals without moments, the electronic permittivity was typically 2% from the measured one, and at worst 35% too low."}, "notes": ["Those differ slightly, which adds to the error of any difference between the runs, and can by itself fail a check.", "The indices and the reflectance, at normal incidence, hold well below the gap and above the vibrations, and the polarisability is by Clausius and Mossotti's relation. A single permittivity is a mean over directions, and the single index and the reflectance follow from the mean electronic permittivity. The principal indices are listed lowest first, and the birefringence is their spread.", "Tensors have x along a and y in the plane of a and b, and a Born tensor is that of the atom at its site's listed position, with a row for each direction of the field. An element's sites are numbered in the structure's order.", "The structure's stability wasn't tested in HSE06.", "The remaining notes are on the crystal's structure and ground state.", "A real form can lie above another if it is made at high pressure or temperature. DFT can also misrank two forms, as r²SCAN puts rutile above anatase, and hcp Co above bcc.", "The gap of an oxide of Zn, Cd, In or tetravalent Sn in r²SCAN is often half the real one."], "caution": "Some of these results are doubtful; see the notes after them.", "structure": {"cell": {"a": 5.435, "b": 7.729, "c": 5.255}, "sites": [["In", "4c", 0.0646, 0.25, 0.4744], ["Rh", "4a", 0, 0, 0], ["O", "4c", 0.431, 0.25, 0.6374], ["O", "8d", 0.1983, 0.5775, 0.695]], "relaxed_in": "r²SCAN", "starting_structure": "a calculated one from the Materials Project"}, "values": {"electronic_permittivity": 6.44, "refractive_index": 2.54, "principal_refractive_indices": [2.524, 2.53, 2.556], "birefringence": 0.032, "reflectance_below_the_gap": 0.189, "electronic_polarisability_Å3_per_formula_unit": 8.49, "electronic_permittivity_tensor": [[6.53, 0, 0], [0, 6.4, 0], [0, 0, 6.37]], "born_charges_e": [{"site": "In", "mean": 3.59, "tensor": [[3.72, 0, 0.1], [0, 3.42, 0], [0.11, 0, 3.63]]}, {"site": "Rh", "mean": 2.47, "tensor": [[2.65, -0.44, -0.18], [-0.67, 2.45, -0.3], [0.35, 0.57, 2.31]]}, {"site": "O1", "mean": -2.03, "tensor": [[-1.38, 0, -0.34], [0, -3.04, 0], [-0.31, 0, -1.66]]}, {"site": "O2", "mean": -2.02, "tensor": [[-2.5, 0.03, 0.78], [-0.05, -1.42, -0.13], [0.77, -0.18, -2.14]]}]}, "ground_state": {"method": "r²SCAN", "program": "dft", "energy_above_hull_meV_per_atom": 47, "magnetic_order": "none"}, "notes_on_the_results": {"notes": ["The field's k-mesh was a little too coarse. So HSE06's response is corrected by two thirds of the change that r²SCAN shows from that mesh to a converged one, since HSE06's electronic permittivity changed by about that share in our tests. Uncorrected, the mean electronic permittivity is 6.30.", "Where the gap without exact exchange is narrow or closed, as it is here, HSE06's electronic permittivity can be far off.", "The remaining notes are on the crystal's structure and ground state.", "Another structure of this formula, one from the Materials Project in space group P2_1/c, lies 30 meV per atom below the crystal."]}, "run_times": {"this_property": ["HSE06 single point (20 atoms, 36 k-points): 24 s on 16 vCPUs (AMD EPYC).", "HSE06 DFPT permittivity and Born charges with their ground state (20 atoms, 36 k-points): 23 min on 16 vCPUs (AMD EPYC).", "r²SCAN DFPT permittivity and Born charges with their ground state (20 atoms, 36 k-points): 89 s on 16 vCPUs (AMD EPYC).", "r²SCAN DFPT permittivity and Born charges with their ground state (20 atoms, 96 k-points, further k-points of its own for the field's response): 88 s on 16 vCPUs (AMD EPYC).", "Together these used 7.1 vCPU-hours."]}}